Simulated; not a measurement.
{"title": "On amorphous AlF₃, one Al atom takes 1 C₂H₅ in exchange for the surface's halide", "sort": "ligand exchange", "process": "A model of a step in thermal atomic layer etching. Materials and reagents are varied systematically, so this pair needn't be a known or workable etch.", "surface": "amorphous AlF₃. The reacting atom is one of the top Al atoms, chosen for its low coordination. It starts with 5 F as neighbours, of which 1 F is terminal.", "notation": "Each energy is that of its equation's right side less the left, so it's negative where energy is released. What isn't in square brackets is a gas.", "series": [{"series": "On fluorides and fluorinated surfaces, a metal atom takes 1 C₂H₅ in exchange for the surface's halide", "what_changes": "the surface", "here": "amorphous AlF₃"}, {"series": "On surfaces of AlF₃, a metal atom takes 1 C₂H₅ in exchange for the surface's halide", "what_changes": "the face or the site", "here": "amorphous AlF₃"}, {"series": "On amorphous AlF₃, one Al atom takes 1 of an anionic ligand in exchange for the surface's halide", "what_changes": "the ligand", "here": "C₂H₅"}, {"series": "On amorphous AlF₃, one Al atom takes one C₂H₅ after another", "what_changes": "their number", "here": 1}], "method": {"slab": "The slab is the lowest of 16 melts that were quenched within about 25 ps by the learned potential PET-MAD with D3(BJ). Both its sides were relaxed in r²SCAN+rVV10 before its lowest atoms were held. For this record DFT relaxed all but the 46 held atoms of the slab's 104 (Al₂₆F₇₈), in a periodic cell of 11.80 by 11.80 Å at 90° (1.39 nm²) that is 30 Å high.", "dft": "Plane-wave PAW DFT in our DFT code, with a cutoff of 570 eV (around which the plane waves fade out), the Γ point alone, Gaussian smearing of 0.02 eV and a dipole correction. Each gas is one molecule in a box, at the same cutoff. Structures were converged on r²SCAN+rVV10's own forces, to 0.03 eV/Å unless a doubt says otherwise, by our optimiser, in which a learned potential only chooses the next point. Each energy is then a single point with a search for lower electronic states, magnetic ones included. The values in HSE06-D3(BJ), rev-vdW-DF2, RPBE and ωB97M-V are such single points on r²SCAN+rVV10's structures, and not those methods' own minima or saddles. RPBE has no dispersion term, so can put a state that dispersion binds, as it does a large adsorbed molecule, far too high.", "search": "Each changed surface was searched with the potential PET-MAD-S 1.6, learned from r²SCAN without spin, with D3(BJ) added, in 144 to 576 relaxations from random starts, short hot dynamics, ligands placed anew and hops of anions. Only forms in which every ligand is whole and bonded to the reacting atom, and no other metal atom has moved by over 1.6 Å, were counted. Those counts include a deeper search, from new starts and with more moves of anions, for the surface without its Al atom and 3 F. The vacancy was also searched without the limit on moves, which gained 0.1 eV at most. Molecules' shapes and spins were searched with the learned potential OrbMol-v2. DFT relaxed the lowest one or few of each, and its own lowest is given. A lower form may exist."}, "known_errors": ["This sort missed our check against the temperatures at which chlorosilanes and TiCl₄ begin to etch fluoride powders, which tests only an order. Over 17 cases, the energy of an atom's whole removal from one flat face in r²SCAN+rVV10 put 28 of 38 like pairs (74%) in the measured order, where the mark was 75% and chance gives 50%. Those cases rest on seven slabs, and no other ligand or sort of surface was tested.", "A search with twice the effort and another seed led DFT to a form of one of the changed surfaces over 0.1 eV lower in 11 of 46 repeated cases (by up to 1.33 eV). Those repeats were made without any deeper search. On halides, slabs with 1.5 to 2.1 times the atoms changed 12 cases' energies by 0.076 eV on average (2.1% of their mean size), and by at most 0.22. VASP, on the same structures and where it found the same total moments, changed 26 cases' energies by 0.035 eV on average (1.3% of their mean size), and by at most 0.18. A finer k-mesh changed 24 cases' energies by 0.007 eV on average (0.2% of their mean size), and by at most 0.08.", "With two or more ligands on the atom, one search alone can miss a far lower form. ", "Molecules and crystals passed our check of the changes between like cases, against measured or tabulated enthalpies, which include the vibrations that these energies lack. r²SCAN+rVV10's mean errors, with their shares of the enthalpies' mean size, were 0.17 eV (5%) for 19 sublimations of halides, 0.10 eV (9%) for 13 gaseous dimers and adducts, 0.31 eV (33%) for 9 gas reactions that each exchange two to four F for Cl (half of it from InF₃ alone) and 0.33 eV (35%) for 4 reactions that form gaseous acetylacetonates. In the first two groups its values mostly lie above the enthalpies. On r²SCAN+rVV10's structures the four shares were 4, 8, 50 and 52% in HSE06-D3(BJ); 11, 10, 39 and 46% in rev-vdW-DF2; 43, 42, 41 and 53% in RPBE; 4, 5, 35 and 24% in ωB97M-V.", "Energies are electronic ones, extrapolated to no smearing, with no zero-point, thermal or entropy terms and no spin–orbit coupling. They hold for this slab and coverage, and the slab's size wasn't varied for this case.", "These are differences between minima. No barrier was calculated, nor any decomposition of the ligands, and each gas is the one written molecule, though some would condense or form larger ones."], "doubts": ["An amorphous surface has many unlike sites, and this is one site of one small model."], "values": [{"quantity": "energy to take up the last ligand from its acid", "definition": "[the starting surface] + C₂H₆ → [the surface with 1 C₂H₅ on its Al atom and 1 F fewer] + HF", "eV": {"r²SCAN+rVV10": 2.01, "HSE06-D3(BJ)": 1.85, "rev-vdW-DF2": 1.86, "RPBE": 1.96, "ωB97M-V": 1.91}, "agreement": "The 4 methods with dispersion agree on the sign, and span 0.16 eV, or 8% of r²SCAN+rVV10's value. RPBE, without dispersion, has the same sign as r²SCAN+rVV10."}, {"quantity": "energy for the atom to leave with its ligands", "definition": "[the surface with 1 C₂H₅ on its Al atom and 1 F fewer] → [the surface without its Al atom and 3 F] + AlF₂(C₂H₅)", "eV": {"r²SCAN+rVV10": 4.25, "HSE06-D3(BJ)": 3.82, "rev-vdW-DF2": 3.58, "RPBE": 2.22, "ωB97M-V": 4.08}, "agreement": "The 4 methods with dispersion agree on the sign, and span 0.67 eV, or 16% of r²SCAN+rVV10's value. RPBE, without dispersion, has the same sign as r²SCAN+rVV10."}, {"quantity": "energy for the atom to leave as its plain halide", "definition": "[the starting surface] → [the surface without its Al atom and 3 F] + AlF₃", "eV": {"r²SCAN+rVV10": 4.39, "HSE06-D3(BJ)": 3.93, "rev-vdW-DF2": 3.69, "RPBE": 2.43, "ωB97M-V": 4.2}, "agreement": "The 4 methods with dispersion agree on the sign, and span 0.70 eV, or 16% of r²SCAN+rVV10's value. RPBE, without dispersion, has the same sign as r²SCAN+rVV10."}, {"quantity": "energy of the whole removal from this site", "definition": "[the starting surface] + C₂H₆ → [the surface without its Al atom and 3 F] + AlF₂(C₂H₅) + HF", "eV": {"r²SCAN+rVV10": 6.26, "HSE06-D3(BJ)": 5.66, "rev-vdW-DF2": 5.44, "RPBE": 4.17, "ωB97M-V": 5.99}, "agreement": "The 4 methods with dispersion agree on the sign, and span 0.82 eV, or 13% of r²SCAN+rVV10's value. RPBE, without dispersion, has the same sign as r²SCAN+rVV10."}, {"quantity": "dimerisation energy of the product", "definition": "2 AlF₂(C₂H₅) → (AlF₂(C₂H₅))₂", "eV": {"r²SCAN+rVV10": -2.17, "HSE06-D3(BJ)": -2.0, "rev-vdW-DF2": -1.84, "RPBE": -1.44, "ωB97M-V": -2.04}, "agreement": "The 4 methods with dispersion agree on the sign, and span 0.33 eV, or 15% of r²SCAN+rVV10's value. RPBE, without dispersion, has the same sign as r²SCAN+rVV10."}, {"quantity": "energy to take up the last ligand from another reagent", "definition": "[the starting surface] + Zn(C₂H₅)₂ → [the surface with 1 C₂H₅ on its Al atom and 1 F fewer] + ZnF(C₂H₅)", "eV": {"r²SCAN+rVV10": 0.69, "HSE06-D3(BJ)": 0.63, "rev-vdW-DF2": 0.6, "RPBE": 0.67, "ωB97M-V": 0.65}, "agreement": "The 4 methods with dispersion agree on the sign, and span 0.09 eV, or 13% of r²SCAN+rVV10's value. RPBE, without dispersion, has the same sign as r²SCAN+rVV10."}, {"quantity": "energy of the whole removal from this site by that reagent", "definition": "[the starting surface] + Zn(C₂H₅)₂ → [the surface without its Al atom and 3 F] + AlF₂(C₂H₅) + ZnF(C₂H₅)", "eV": {"r²SCAN+rVV10": 4.94, "HSE06-D3(BJ)": 4.44, "rev-vdW-DF2": 4.18, "RPBE": 2.89, "ωB97M-V": 4.73}, "agreement": "The 4 methods with dispersion agree on the sign, and span 0.76 eV, or 15% of r²SCAN+rVV10's value. RPBE, without dispersion, has the same sign as r²SCAN+rVV10."}], "states": {"about": "All of these are r²SCAN+rVV10's, unless a key names another method. An atom's number is its place in the cell, and a bonded neighbour is any atom within about 1.3 times the sum of the covalent radii. A slab's gap and edges are those of the whole thin slab at its k-points, surface states and underside included, so they aren't the material's own. Where a molecule has no bound empty level, its LUMO is a state of its box. The dipole is the whole cell's, and is positive where its positive end is on top. Numbers differ from state to state. Positions are those of the reacting atom, its ligands and their bonded neighbours, or of the atoms around a vacancy, with the vacuum along +z.", "each": [{"state": "the starting surface", "formula": "Al₂₆F₇₈", "bonded_neighbours_Å": {"Al17": "F99 1.64, F79 1.80, F37 1.80, F102 1.83, F95 1.86"}, "bonds_that_tie_it_to_the_surface_Å": {"Al17": [1.8, 1.8, 1.83, 1.86]}, "bader_charges_e": {"Al17": 2.64}, "gap_eV": {"r²SCAN+rVV10": 6.56, "HSE06-D3(BJ)": 7.94}, "band_edges_from_the_vacuum_eV": {"r²SCAN+rVV10": {"highest_filled": -9.36, "lowest_empty": -2.8}, "HSE06-D3(BJ)": {"highest_filled": -10.57, "lowest_empty": -2.63}}, "dipole_e_Å": 0.62, "positions_Å": "Al17 8.90 16.93 15.01; F37 7.12 16.92 14.73; F79 10.69 17.07 14.83; F95 8.91 18.77 14.82; F99 8.87 16.38 16.55; F102 8.98 15.66 13.69"}, {"state": "the surface with 1 C₂H₅ on its Al atom and 1 F fewer", "formula": "Al₂₆C₂H₅F₇₇", "bonded_neighbours_Å": {"Al17": "F79 1.82, F37 1.83, F101 1.87, F95 1.90, C104 1.93"}, "bonds_that_tie_it_to_the_surface_Å": {"Al17": [1.82, 1.83, 1.87, 1.9]}, "ligands'_bonds_to_metal_atoms_Å": ["C₂H₅: C104–Al17 1.93"], "rise_from_its_starting_place_Å": 0.08, "bader_charges_e": {"Al17": 2.55, "C104": -0.7, "sum over the ligands": -0.72}, "gap_eV": {"r²SCAN+rVV10": 4.71, "HSE06-D3(BJ)": 5.58}, "band_edges_from_the_vacuum_eV": {"r²SCAN+rVV10": {"highest_filled": -7.08, "lowest_empty": -2.37}, "HSE06-D3(BJ)": {"highest_filled": -7.78, "lowest_empty": -2.2}}, "dipole_e_Å": 0.97, "positions_Å": "Al17 8.91 16.89 15.09; F37 7.11 16.91 14.73; F79 10.70 17.07 14.83; F95 8.91 18.77 14.82; F101 8.98 15.65 13.69; C104 8.85 16.24 16.91; C105 10.20 15.87 17.55; H106 8.18 15.38 16.93; H107 8.34 17.00 17.52; H108 10.87 16.73 17.58; H109 10.70 15.07 17.00; H110 10.07 15.52 18.58"}, {"state": "C₂H₆", "formula": "C₂H₆", "bonded_neighbours_Å": {"H1": "C2 1.09"}, "bader_charges_e": {"H1": -0.02, "C2": 0.06}}, {"state": "HF", "formula": "HF", "bonded_neighbours_Å": {"H1": "F2 0.92"}, "bader_charges_e": {"H1": 0.72, "F2": -0.72}}, {"state": "the surface without its Al atom and 3 F", "formula": "Al₂₅F₇₅", "other_starts_relaxed_by_dft_lie_higher_by_eV": [0.28, 0.29, 0.43, 0.45, 0.72], "bonded_neighbours_Å": {"F36": "Al21 1.72, Al14 1.96", "F92": "Al14 1.66", "Al10": "F100 1.73, F44 1.73, F66 1.75, F70 1.76, F59 1.83", "Al14": "F92 1.66, F35 1.85, F45 1.86, F66 1.86, F89 1.87, F36 1.96", "Al21": "F26 1.71, F36 1.72, F37 1.75, F42 1.80, F75 1.82", "Al23": "F76 1.71, F97 1.73, F59 1.74, F96 1.76, F34 1.80", "F96": "Al23 1.76, Al16 1.88", "Al16": "F30 1.63, F87 1.76, F88 1.80, F81 1.87, F96 1.88"}, "gap_eV": {"r²SCAN+rVV10": 6.15, "HSE06-D3(BJ)": 7.52}, "dipole_e_Å": 0.1, "positions_Å": "Al10 11.56 5.80 13.32; Al14 8.76 7.96 13.40; Al16 12.35 1.02 14.53; Al21 5.82 6.28 13.56; Al23 10.15 2.70 12.50; F36 7.53 6.43 13.46; F92 8.89 7.92 15.05; F96 10.89 2.07 13.97"}, {"state": "AlF₂(C₂H₅)", "formula": "AlC₂H₅F₂", "bonded_neighbours_Å": {"Al1": "F3 1.64, F2 1.64, C4 1.93"}, "bader_charges_e": {"Al1": 2.48, "F2": -0.88, "F3": -0.89, "C4": -0.73}, "homo_lumo_gap_eV": {"r²SCAN+rVV10": 6.34, "HSE06-D3(BJ)": 6.93}, "positions_Å": "Al1 7.35 7.19 7.50; F2 8.17 7.42 6.09; F3 6.20 6.01 7.50; C4 7.72 8.26 9.07; C5 8.85 9.29 8.90; H6 7.95 7.57 9.89; H7 6.79 8.75 9.37; H8 8.62 10.00 8.11; H9 9.79 8.82 8.64; H10 9.01 9.86 9.82"}, {"state": "AlF₃", "formula": "AlF₃", "bonded_neighbours_Å": {"Al1": "F4 1.63, F3 1.63, F2 1.63"}, "bader_charges_e": {"Al1": 2.6, "F4": -0.87}}, {"state": "(AlF₂(C₂H₅))₂", "formula": "Al₂C₄H₁₀F₄", "other_starts_relaxed_by_dft_lie_higher_by_eV": [0.05], "bonded_neighbours_Å": {"Al1": "F3 1.65, F12 1.81, F2 1.81, C4 1.93", "Al11": "F13 1.65, F2 1.81, F12 1.81, C14 1.93"}, "bader_charges_e": {"Al1": 2.52, "Al11": 2.52, "F13": -0.88, "C14": -0.72}}, {"state": "Zn(C₂H₅)₂", "formula": "ZnC₄H₁₀", "bonded_neighbours_Å": {"Zn1": "C2 1.93, C9 1.93"}, "bader_charges_e": {"Zn1": 0.78, "C9": -0.31}}, {"state": "ZnF(C₂H₅)", "formula": "ZnC₂H₅F", "bonded_neighbours_Å": {"Zn1": "F2 1.74, C3 1.90"}, "bader_charges_e": {"Zn1": 0.99, "F2": -0.72, "C3": -0.27}}]}, "run_times": ["r²SCAN+rVV10 relaxation in our DFT code, with the learned potential PET-MAD choosing the steps, 13 runs (100 to 110 atoms): 39 to 106 s each on 16 vCPUs (AMD EPYC, Intel Xeon).", "r²SCAN+rVV10 single point in our DFT code, with a search for lower electronic states, 13 runs (100 to 110 atoms): 46 to 218 s each on 16 vCPUs (AMD EPYC, Intel Xeon).", "search for low forms with the learned potential PET-MAD and D3(BJ), 3 runs (100 to 110 atoms): 1,023 to 2,497 s each on 16 vCPUs (AMD EPYC, Intel Xeon).", "search for low forms with the learned potential PET-MAD and D3(BJ), 4 runs (100 to 104 atoms): 1,318 to 2,254 s each on 32 vCPUs (AMD EPYC).", "rev-vdW-DF2 single point in our DFT code, with a search for lower electronic states, 4 runs (100 to 110 atoms): 31 to 68 s each on 16 vCPUs (AMD EPYC).", "RPBE single point in our DFT code, with a search for lower electronic states, 4 runs (100 to 110 atoms): 21 to 107 s each on 16 vCPUs (AMD EPYC, Intel Xeon).", "HSE06-D3(BJ) single point in our DFT code, with a search for lower electronic states, 2 runs (100 to 104 atoms): 11 s each on one H200.", "ωB97M-V single point in our DFT code, with a search for lower electronic states, 2 runs (100 to 104 atoms): 31 to 33 s each on one H200.", "HSE06-D3(BJ) single point in our DFT code, with a search for lower electronic states (110 atoms): 393 s on 16 vCPUs (Intel Xeon).", "ωB97M-V single point in our DFT code, with a search for lower electronic states (110 atoms): 668 s on 16 vCPUs (AMD EPYC).", "search for a molecule's low forms with the learned potential OrbMol-v2, 7 runs (2 to 19 atoms): 11 to 112 s each on 8 vCPUs (AMD EPYC, Intel Xeon).", "r²SCAN+rVV10 relaxation of a molecule in our DFT code, with the learned potential OrbMol-v2 choosing the steps, 8 runs (2 to 20 atoms): 12 to 77 s each on 16 vCPUs (AMD EPYC, Intel Xeon).", "r²SCAN+rVV10 single point of a molecule in our DFT code, with a search for lower electronic states, 6 runs (2 to 15 atoms): 29 to 118 s each on 8 vCPUs (AMD EPYC, AMD EPYC 9755).", "rev-vdW-DF2 single point of a molecule in our DFT code, with a search for lower electronic states, 6 runs (2 to 15 atoms): 18 to 62 s each on 8 vCPUs (AMD EPYC, AMD EPYC 9755).", "RPBE single point of a molecule in our DFT code, with a search for lower electronic states, 6 runs (2 to 15 atoms): 9 to 29 s each on 8 vCPUs (AMD EPYC, AMD EPYC 9755).", "HSE06-D3(BJ) single point of a molecule in our DFT code, with a search for lower electronic states, 4 runs (2 to 10 atoms): 19 to 85 s each on 8 vCPUs (AMD EPYC, AMD EPYC 9755).", "ωB97M-V single point of a molecule in our DFT code, with a search for lower electronic states, 3 runs (2 to 8 atoms): 63 to 66 s each on 8 vCPUs (AMD EPYC).", "HSE06-D3(BJ) single point in our DFT code, with a search for lower electronic states (100 atoms): 17 s on one H100.", "ωB97M-V single point in our DFT code, with a search for lower electronic states (100 atoms): 36 s on one H100.", "a run of our DFT code that needed more memory (10 atoms): 163 s on 8 vCPUs (Intel Xeon).", "ωB97M-V single point of a molecule in our DFT code, with a search for lower electronic states, 2 runs (10 to 20 atoms): 92 to 165 s each on 16 vCPUs (Intel Xeon).", "r²SCAN+rVV10 single point of a molecule in our DFT code, with a search for lower electronic states, 2 runs (20 atoms): 68 s each on 16 vCPUs (Intel Xeon).", "rev-vdW-DF2 single point of a molecule in our DFT code, with a search for lower electronic states (20 atoms): 33 s on 16 vCPUs (AMD EPYC).", "RPBE single point of a molecule in our DFT code, with a search for lower electronic states (20 atoms): 18 s on 16 vCPUs (AMD EPYC).", "HSE06-D3(BJ) single point of a molecule in our DFT code, with a search for lower electronic states (20 atoms): 99 s on 16 vCPUs (AMD EPYC 9755).", "HSE06-D3(BJ) single point of a molecule in our DFT code, with a search for lower electronic states, 2 runs (9 to 15 atoms): 10 to 13 s each on one H200.", "ωB97M-V single point of a molecule in our DFT code, with a search for lower electronic states, 2 runs (9 to 15 atoms): 15 to 20 s each on one H200."]}